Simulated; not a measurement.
{"material": "Rh on AlGaN₂(000-1)", "family": "contacts to nitride semiconductors", "design": {"semiconductor": "AlGaN2", "face": "(000-1)", "contact": "Rh"}, "name": "Rh on AlGaN₂(000-1)", "semiconductor": "AlGaN2", "semiconductor_face": "(000-1)", "contact": "Rh", "contact_structure": "fcc", "contact_space_group": "Fm-3m", "spin": "none, so any magnetic order is left out", "terminating_element": null, "segregated_element": null, "method": "Periodic cells of alternating semiconductor and contact, each with two interfaces and its own orientation of the contact, which takes the strain. The learned potential PET-MAD chose each cell's endings and arrangement. Our DFT code then relaxed all but the semiconductor's middle in r²SCAN (PAW, 480 eV). A barrier joins r²SCAN's Fermi level to the bulk's HSE06 band edges through the electrostatic potential in that middle, with spin–orbit coupling in the valence edge. It is the named face's, and the interface energy is the mean of that face's and the opposite one's. The interface energy is against the bulk semiconductor and the strained contact, whose strain energy is the learned potential's, at the chemical potentials given, which are in the middle of any range that is left free, and against the pure element for any added atoms. That with no reservoir has each cell at the potentials that favour it least, of those that the two crystals allow with the difference between the two mixed elements held as given. A relaxation has settled once its forces are under 0.12 eV/Å and the next step promises under 0.03 eV, or once they are under 0.35 eV/Å and two steps have gained under 0.03 eV.", "check_against_measurements": {"summary": "This method failed its comparison with measurements on such contacts. Against published electron barriers of 13 contacts on GaN and AlN, it was 1.16 eV off (root mean square), though studies of n-type and p-type layers differ by more than that among themselves. Within one study, the difference between two contacts was 1.00 eV off, which is worse than the 0.42 eV of predicting none. AlGaN₂, BN, most compounds and interface energies are unchecked. That comparison came before the search was made to favour stoichiometric faces, and a rerun of most of its cases was still worse than predicting none. The calculated gaps of GaN and AlN are 3.15 and 5.61 eV, against a measured 3.43 (Liu et al., MRS Proceedings) and 6.02 (Physical Review B 82, 075208, 2010). So these values are this method's, and aren't known to be a real contact's.", "properties": {}}, "notes": ["across this face the ordered alloy is a stack of pure planes, and each face is tried with only three of its four endings, so which parent compound's layer the contact meets, and a surplus of up to a plane, needn't be a preference", "on this polar face the barrier is rough, as the potential's slope in the semiconductor's middle is followed in a straight line to the face", "every interface is clean and at 0 K; the search lets the outer 3 to 4 Å of each crystal mix, which for a reactive metal can take up most or all of the contact, as that may be only 11 Å thick", "the search is short and can miss the lowest arrangement, and the barriers have no image lowering or band bending", "the k-mesh is shifted to leave out the zone's centre, so states at a band's very edge aren't sampled; a negative barrier means that the Fermi level lies in the band, and its size is rough", "VASP supplied the band edges' small steps from the k-mesh to the true extrema, and the spin–orbit shift", "the two mixed elements' chemical potentials differ as the energies of formation of AlN and GaN do, or as nearly as the contact allows", "in choosing the cells, any more or less N than a stoichiometric face has was priced at whichever end of the semiconductor's range of chemical potentials favours it least", "AlGaN₂ is an ordered crystal, which stands for the alloy with equal parts", "the search could add or remove outer atoms, so the element that meets the contact needn't be the one that usually ends this face"], "caution": "Some of these results are doubtful; see the notes after them.", "electron_barrier_eV": 2.45, "hole_barrier_eV": 1.74, "hse06_band_gap_eV": 4.18, "interface_energy_J_per_m2": 0.93, "interface_energy_with_no_reservoir_J_per_m2": 1.53, "values_are": "means over the cells", "cells_without_a_result": 0, "barrier_standard_error_eV": 0.27, "barrier_standard_error_is": "from the 0.27 eV by which such a contact's cells usually scatter", "chemical_potentials_against_the_elements_eV": {"Al": -2.6, "Ga": -0.65, "N": -0.65, "Rh": 0.0}, "cells": [{"contact_face": "(111)", "contact_strains_percent": [1.4, 1.4], "area_angstrom2": 25.7, "formula": "Al12Ga15N24Rh28", "electron_barrier_eV": 2.45, "hole_barrier_eV": 1.74, "interface_energy_J_per_m2": 0.93, "rough_electron_barrier_at_the_opposite_face_eV": 2.59, "k_mesh": [6, 6, 1], "largest_force_eV_per_angstrom": 0.111, "relaxation_settled": true, "thickest_mixed_layer_angstrom": 2.1, "contact_atoms": 28, "contact_atoms_over_3.6_angstrom_from_the_semiconductors": 17, "structure_from_the_learned_potential": {"lattice_angstrom": [[4.718, 2.724, 0.0], [-4.718, 2.724, 0.0], [-0.47, -1.153, 37.815]], "species": ["Rh", "Rh", "Rh", "Rh", "Rh", "Rh", "Rh", "Rh", "Ga", "Ga", "Ga", "N", "N", "N", "Al", "Al", "Al", "N", "N", "N", "Ga", "Ga", "Ga", "N", "N", "N", "Al", "Al", "Al", "N", "N", "N", "Ga", "Ga", "Ga", "N", "N", "N", "Al", "Al", "Al", "N", "N", "N", "Ga", "Ga", "Ga", "N", "N", "N", "Al", "Al", "Al", "N", "N", "N", "Ga", "Ga", "Rh", "Rh", "Rh", "Rh", "Ga", "Rh", "Rh", "Rh", "Rh", "Rh", "Rh", "Rh", "Rh", "Rh", "Rh", "Rh", "Rh", "Rh", "Rh", "Rh", "Rh"], "cartesian_positions_angstrom": [[-3.128, 3.624, -12.475], [-0.781, 4.988, -12.484], [1.602, 3.631, -12.484], [-0.767, 2.248, -12.484], [0.016, 3.621, -10.392], [2.387, 2.264, -10.299], [0.005, 0.905, -10.298], [-2.345, 2.245, -10.298], [1.574, 0.906, -8.018], [3.146, 3.631, -8.007], [0.0, 3.631, -7.926], [0.002, 0.01, -7.28], [-1.583, 2.718, -7.279], [1.583, 2.716, -7.279], [-1.578, 2.721, -5.379], [0.001, 0.005, -5.379], [1.58, 2.719, -5.379], [-3.146, 3.63, -4.807], [-1.572, 0.908, -4.808], [0.001, 3.63, -4.818], [-3.145, 3.632, -2.846], [-1.573, 0.908, -2.846], [0.0, 3.632, -2.846], [-1.573, 2.724, -2.178], [0.0, 0.0, -2.178], [1.573, 2.724, -2.178], [-1.573, 2.724, -0.286], [0.0, 0.0, -0.286], [1.573, 2.724, -0.286], [-3.145, 3.632, 0.286], [-1.573, 0.908, 0.286], [0.0, 3.632, 0.286], [-3.145, 3.632, 2.252], [-1.573, 0.908, 2.252], [0.0, 3.632, 2.252], [-1.573, 2.724, 2.919], [0.0, 0.0, 2.919], [1.573, 2.724, 2.919], [-1.572, 2.725, 4.81], [0.002, 0.0, 4.811], [1.574, 2.723, 4.811], [-3.145, 3.632, 5.391], [-1.572, 0.908, 5.388], [0.001, 3.631, 5.388], [-1.573, 0.911, 7.344], [0.002, 3.631, 7.344], [-3.145, 3.632, 7.354], [1.575, 2.728, 8.02], [-0.006, 5.445, 8.013], [-1.568, 2.725, 8.022], [1.578, 2.703, 9.91], [-4.706, 2.73, 9.899], [-1.587, 2.737, 9.912], [-3.141, 3.634, 10.442], [-1.578, 0.912, 10.483], [0.003, 3.624, 10.483], [-1.366, 1.044, 12.401], [0.234, 3.742, 12.401], [1.119, 0.657, 12.478], [-0.399, 2.396, 14.361], [1.873, 3.899, 14.365], [-0.483, 5.15, 14.45], [-2.685, 3.898, 14.608], [-1.998, 2.461, 16.63], [0.336, 3.824, 16.612], [2.693, 2.513, 16.647], [0.335, 1.098, 16.643], [-3.595, 2.461, 18.789], [-1.234, 1.108, 18.848], [-1.245, 3.833, 18.791], [1.108, 2.466, 18.798], [-0.45, 5.19, 20.985], [1.907, 3.83, 20.983], [-2.812, 3.827, 20.979], [-0.453, 2.469, 20.994], [2.694, 2.467, 23.162], [0.331, 3.833, 23.178], [0.339, 1.11, 23.18], [-2.026, 2.465, 23.18]]}, "structure_relaxed_in_r2scan": {"lattice_angstrom": [[4.718, 2.724, 0.0], [-4.718, 2.724, 0.0], [-0.471, -1.155, 37.817]], "species": ["Rh", "Rh", "Rh", "Rh", "Rh", "Rh", "Rh", "Rh", "Ga", "Ga", "Ga", "N", "N", "N", "Al", "Al", "Al", "N", "N", "N", "Ga", "Ga", "Ga", "N", "N", "N", "Al", "Al", "Al", "N", "N", "N", "Ga", "Ga", "Ga", "N", "N", "N", "Al", "Al", "Al", "N", "N", "N", "Ga", "Ga", "Ga", "N", "N", "N", "Al", "Al", "Al", "N", "N", "N", "Ga", "Ga", "Rh", "Rh", "Rh", "Rh", "Ga", "Rh", "Rh", "Rh", "Rh", "Rh", "Rh", "Rh", "Rh", "Rh", "Rh", "Rh", "Rh", "Rh", "Rh", "Rh", "Rh"], "cartesian_positions_angstrom": [[-3.133, 3.622, -12.477], [-0.79, 4.995, -12.483], [1.595, 3.636, -12.486], [-0.774, 2.246, -12.497], [0.009, 3.62, -10.383], [2.376, 2.265, -10.302], [0.02, 0.899, -10.298], [-2.34, 2.26, -10.311], [1.573, 0.907, -8.03], [3.147, 3.631, -8.026], [0.002, 3.63, -7.924], [0.002, 0.013, -7.275], [-1.585, 2.716, -7.276], [1.587, 2.715, -7.275], [-1.58, 2.719, -5.384], [0.001, 0.008, -5.384], [1.581, 2.719, -5.384], [-3.144, 3.631, -4.8], [-1.572, 0.907, -4.8], [0.001, 3.631, -4.813], [-3.145, 3.632, -2.846], [-1.573, 0.908, -2.846], [0.0, 3.632, -2.846], [-1.573, 2.724, -2.178], [0.0, 0.0, -2.178], [1.573, 2.724, -2.178], [-1.573, 2.724, -0.286], [0.0, 0.0, -0.286], [1.573, 2.724, -0.286], [-3.145, 3.632, 0.286], [-1.573, 0.908, 0.286], [0.0, 3.632, 0.286], [-3.145, 3.632, 2.252], [-1.573, 0.908, 2.252], [0.0, 3.632, 2.252], [-1.573, 2.724, 2.919], [0.0, 0.0, 2.919], [1.573, 2.724, 2.919], [-1.57, 2.725, 4.813], [0.004, 0.0, 4.814], [1.576, 2.723, 4.813], [-3.141, 3.632, 5.391], [-1.569, 0.909, 5.383], [0.004, 3.632, 5.384], [-1.564, 0.91, 7.344], [0.01, 3.631, 7.346], [-3.137, 3.632, 7.359], [1.584, 2.731, 8.011], [0.001, 5.444, 8.006], [-1.558, 2.722, 8.01], [1.588, 2.705, 9.91], [-4.694, 2.731, 9.903], [-1.576, 2.736, 9.91], [-3.13, 3.635, 10.418], [-1.564, 0.914, 10.481], [0.015, 3.623, 10.474], [-1.343, 1.072, 12.406], [0.243, 3.735, 12.402], [1.174, 0.606, 12.489], [-0.475, 2.424, 14.355], [1.852, 3.842, 14.379], [-0.474, 5.176, 14.46], [-2.713, 3.904, 14.622], [-2.016, 2.458, 16.622], [0.318, 3.82, 16.604], [2.697, 2.501, 16.647], [0.324, 1.109, 16.631], [-3.606, 2.47, 18.801], [-1.251, 1.112, 18.835], [-1.252, 3.834, 18.799], [1.096, 2.474, 18.805], [-0.458, 5.193, 20.982], [1.896, 3.832, 20.977], [-2.813, 3.832, 20.978], [-0.458, 2.474, 20.989], [2.682, 2.468, 23.145], [0.321, 3.836, 23.168], [0.329, 1.11, 23.168], [-2.032, 2.467, 23.166]]}}], "notes_on_the_results": {"notes": ["in its cell the two crystals have mixed, so the interface isn't abrupt: the barrier there is that of the mixed layer found, and not of the contact's own crystal and face, and the interface energy includes the heat of that reaction, as far as this thin cell and short search let it go", "the search could add or remove atoms at the chemical potentials given, as if from a reservoir, and the interface energy includes what that gained; had the two crystals been their only source, with pure elements left over or the alloy's proportions shifted, the same cells would give 1.53 J/m², or less if those elements reacted in turn"]}, "run_times": ["structure search with the learned potential PET-MAD, 6 runs (79 to 196 atoms): 357 to 1,238 s each on 16 vCPUs (AMD EPYC).", "r²SCAN relaxation in our DFT code (79 atoms): 99 s on 16 vCPUs (AMD EPYC).", "r²SCAN single point in our DFT code (79 atoms): 446 s on 16 vCPUs (AMD EPYC)."]}